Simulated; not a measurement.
{"formula": "Ti4Ni15Sb", "space_group": "P4/mmm", "property": "orbital make-up of the electronic states", "method": {"name": "r²SCAN, with Löwdin's projections of the states", "program": "our DFT code", "known_error": "In our tests on 61 crystals, our DFT code and VASP agreed within 0.05 eV on a centre and 1 point on a share nine times in ten, but another choice of orbitals often changes a share by 10 to 60% of itself, and typically moves a centre by 0.1 eV, or by 0.3 for an early metal's d and 0.7 for a metal's p."}, "notes": ["Our DFT code projects the states on free atoms' orbitals, made orthogonal by Löwdin's method, and our own script averages over energy, so counts and shares are approximate.", "A shell's centre is the mean energy of the middle 80% of its filled states, over all its element's atoms, and its marks are the means around their 10% and 90% points. Its count includes its share of the bonds, so a formally empty shell has one too.", "Energies are from the Fermi level, and states are counted down to −12 eV, or −17 for Ti 3d, Sb 5s and Sb 5p. A shell may have gaps between its marks, so its centre is a mean and needn't be a level. Weight in a distant band can pull a mark far out, and the centre too.", "Densities of states are of both spins, and are converged to about 5%, except beside narrow peaks and in dips. Those at the Fermi level are averaged over about 0.1 eV, so beside a steep edge they take in its tail.", "The rest of the states lies in shells that aren't named, such as most elements' outer s, or in no orbital, as between the atoms. Most metals' empty p shells aren't projected on, so their neighbours' counts and shares take in part of that weight.", "These states are calculated without spin–orbit coupling, which would split Sb 5p."], "structure": {"cell": {"a": 3.599, "c": 17.959}, "sites": [["Ti", "2g", 0, 0, 0.2038], ["Ti", "2g", 0, 0, 0.4011], ["Ni", "1c", 0.5, 0.5, 0], ["Ni", "2e", 0, 0.5, 0.5], ["Ni", "2h", 0.5, 0.5, 0.2043], ["Ni", "2h", 0.5, 0.5, 0.4015], ["Ni", "4i", 0, 0.5, 0.1066], ["Ni", "4i", 0, 0.5, 0.3032], ["Sb", "1a", 0, 0, 0]], "relaxed_in": "r²SCAN", "starting_structure": "a calculated one from the Alexandria database"}, "values": {"filled_shells": {"Ti 3d": {"electrons_per_atom": 2.9, "centre_eV": -3.08, "lower_mark_eV": -4.9, "upper_mark_eV": -1.2}, "Ni 3d": {"electrons_per_atom": 8.9, "centre_eV": -2.38, "lower_mark_eV": -4.0, "upper_mark_eV": -1.0}, "Sb 5s": {"electrons_per_atom": 1.6, "centre_eV": -11.17, "lower_mark_eV": -13.0, "upper_mark_eV": -4.5}, "Sb 5p": {"electrons_per_atom": 3.6, "centre_eV": -5.53, "lower_mark_eV": -7.8, "upper_mark_eV": -1.8}}, "states_at_the_fermi_level_per_eV_per_atom": 0.34, "mean_states_per_eV_per_atom_in_ranges_from_the_fermi_level": {"−1.5 to 0 eV": 1.09, "−0.3 to 0 eV": 0.19, "0 to 0.3 eV": 0.39, "0 to 1.5 eV": 0.99}, "shares_at_the_fermi_level_percent": {"Ni 3d": 62, "Ti 3d": 15, "Sb 5p": 13, "the rest": 11}, "states_at_the_fermi_level_per_eV_per_atom_of_its_element": {"Ti 3d": 0.25, "Ni 3d": 0.28, "Sb 5s": 0.009, "Sb 5p": 0.86}}, "ground_state": {"method": "r²SCAN", "program": "our DFT code", "energy_above_hull_meV_per_atom": 18, "magnetic_order": "none"}, "notes_on_the_results": {"notes": ["Within 1.5 eV of the Fermi level the density of states, per eV and atom and averaged over about 0.1 eV, is highest (2.47) at the lower end of that range. Within 1.5 eV of the Fermi level it is lowest (0.14) at −0.20 eV."]}, "run_times": {"this_property": ["Our DFT code, r²SCAN single point with density of states (20 atoms, 300 k-points, 1,296-point k-mesh for the density of states): 52 s on 16 vCPUs (AMD EPYC)."]}}